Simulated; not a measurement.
{"formula": "Ti6NiTe2", "space_group": "P-62m", "property": "relaxed structure and formation energy", "method": {"name": "r²SCAN", "program": "dft", "known_error": "On compounds other than oxides and halides in our tests, it missed measured formation enthalpies by 0.06 eV per atom and volumes by 1.6% on average. Its competing phases and elements may have used one too. Put on one zero, their energies agreed within 0.13 meV per atom in nine of ten, but about one magnetic run in fifty ended in another state."}, "notes": ["A learned potential took the relaxation's first steps, and DFT finished it. No distortion of lower symmetry was looked for, except any that an order of spins or orbitals brings, so the crystal may be unstable against one.", "The values with spin–orbit coupling rest on a further run, with no atom moved. All the others leave it out.", "The hull is built from a list of measured and predicted phases of these elements, in the same method. Most of those were relaxed by a learned potential and then loosely by DFT, which in a few left the potential's cell as it was.", "In our tests the cohesive energies of 22 transition metals missed by 0.4 eV per atom on average, and a compound carries its elements' errors in proportion.", "The states at the Fermi level are averaged over about 0.1 eV.", "A label such as Ti1 counts that element's sites, in the structure's order.", "Our list of phases has no other structure of this formula, so none was compared."], "values": {"formation_energy_eV_per_atom": -0.491, "energy_above_hull_meV_per_atom": 0, "cohesive_energy_eV_per_atom": 4.64, "band_gap_eV": 0.0, "states_at_fermi_level_per_eV_per_atom": 0.69, "unenhanced_sommerfeld_coefficient_mJ_per_K2_per_mol_of_atoms": 1.63, "density_g_per_cm3": 6.39, "volume_Å3_per_atom": 17.35, "magnetic_order": "none", "formation_energy_with_spin_orbit_eV_per_atom": -0.486, "band_gap_with_spin_orbit_eV": 0.0, "states_at_fermi_level_with_spin_orbit_per_eV_per_atom": 0.69, "dimensions_of_bonding": 3, "is_polar": false, "nearest_neighbours_Å": {"Ti–Ni": 2.44, "Ti–Te": 2.8}, "neighbours": {"Ti1": "4 Te at 2.81 Å, 1 Ni at 2.85 Å and 6 Ti (4 at 3.04 and 2 at 3.16 Å)", "Ti2": "2 Ni at 2.44 Å (93° apart), 2 Te at 2.80 Å and 8 Ti (2 at 2.92, 4 at 3.04 and 2 at 3.16 Å)", "Ni": "9 Ti (6 at 2.44 and 3 at 2.85 Å)", "Te": "9 Ti (3 at 2.80 and 6 at 2.81 Å)"}, "shortest_distances_of_other_pairs_Å": {"Ni–Ni": 3.52}, "lowest_mixture_of_other_formulas": [{"formula": "Ti5Te4", "space_group": "I4/m", "share_of_atoms": 0.5, "formation_energy_eV_per_atom": -0.788, "structure_is_from": "the Materials Project"}, {"formula": "Ti2Ni", "space_group": "Fd-3m", "share_of_atoms": 0.333, "formation_energy_eV_per_atom": -0.28, "structure_is_from": "the Materials Project"}, {"formula": "Ti", "share_of_atoms": 0.167}], "energy_above_that_mixture_meV_per_atom": -4}, "structure": {"cell": {"a": 7.157, "c": 3.521}, "sites": [["Ti", "3f", 0.3985, 0, 0], ["Ti", "3g", 0.7646, 0, 0.5], ["Ni", "1a", 0, 0, 0], ["Te", "2d", "1/3", "2/3", 0.5]], "relaxed_in": "r²SCAN", "before_relaxation": {"source": "a calculated one from the Open Quantum Materials Database", "space_group": "P-62m", "cell": {"a": 7.17, "c": 3.52}, "sites": [["Ti", "3f", 0.3964, 0, 0], ["Ti", "3g", 0.7648, 0, 0.5], ["Ni", "1a", 0, 0, 0], ["Te", "2d", "1/3", "2/3", 0.5]]}}, "notes_on_the_results": {"notes": ["Through its 4 Te, Ti1 shares edges with 8 Ti, and corners with 16 Ti (Ti–Te–Ti 66 to 141°). Through its 2 Te, Ti2 shares edges with 2 Ti, and corners with 12 Ti (Ti–Te–Ti 66 to 141°). That count leaves out Ni.", "The formation energy is relative to ω-Ti (lower in r²SCAN than its usual form), ferromagnetic fcc Ni and trigonal Te.", "The relaxed crystal is itself among the listed phases, one built by analogy with a form of Zr₆NiTe₂.", "No lower state came from starting with parallel or opposed spins. The first, coarse run had moments, which died in the relaxation."]}, "run_times": {"relaxation_and_ground_state": ["The learned potential PET-OMat, first guess at the structure, which DFT may not use (9 atoms): 10 s on 4 vCPUs (AMD EPYC).", "r²SCAN single point, 7 runs (9 atoms): from 17 s (396 k-points, light settings) to 45 s (396 k-points, spin-polarised, light settings) on 4 vCPUs (AMD EPYC), summing to 3.5 min.", "r²SCAN single point, 5 runs (spin-polarised, light settings): from 18 s (9 atoms, 396 k-points) to 47 s (18 atoms, 216 k-points) on 16 vCPUs (AMD EPYC), summing to 3.0 min.", "r²SCAN relaxation, 2 runs (9 atoms, 297 k-points, spin-polarised, 6 steps): 22 to 30 s each on 16 vCPUs (AMD EPYC).", "r²SCAN single point with band energies (9 atoms, 396 k-points, bands at 140 k-points): 14 s on 16 vCPUs (AMD EPYC).", "r²SCAN single point with density of states (9 atoms, 128 k-points, 1,024-point k-mesh for the density of states): 22 s on 4 vCPUs (AMD EPYC).", "r²SCAN+SOC single point with density of states (9 atoms, 128 k-points, 1,024-point k-mesh for the density of states): 34 s on 16 vCPUs (AMD EPYC).", "Together these used 91 vCPU-minutes."]}}